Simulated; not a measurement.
{"formula": "Ca3SeS2", "space_group": "P-3m1", "property": "point defect", "of": {"defect": "Se on S's site"}, "method": {"name": "HSE06 supercell at one k-point, with the atoms held where r²SCAN left them after a search in PBEsol, and corrected for its size", "program": "VASP 6.6.1, with our DFT code for the band gap and the permittivities, and pydefect 0.10.1 for the correction"}, "notes": ["Charges from +2 to −2 were calculated, in a supercell of 54 atoms whose images lie 12.2 Å apart. There, at one mean-value k-point, away from Γ, VASP relaxed 17 defect structures with PBEsol, and then, with r²SCAN, the best at each charge that the defect held. A relaxation stops, often at its first step in the second functional, once it is predicted to gain under 4 meV more in the first or 8 meV in the second, and that gain is counted. One that runs out of steps may have up to 50 meV left. The size correction (after Kumagai and Oba) uses a static permittivity of 10.9 to 11.0 by axis.", "VASP then ran HSE06 on one of the defect's structures and on the perfect cell, with the atoms held. Those are the states that were stable in r²SCAN or might become so, and the hybrid hasn't tested any other charge. The valence-band top is the perfect cell's highest level, moved by r²SCAN's step from its k-point to the true top, and the gap of 3.1 eV is HSE06's by our DFT code.", "An electron that might trap itself beside it wasn't sought. Only the nearest neighbours are listed, so longer bonds may be left out.", "The remaining notes are on the crystal's structure and ground state.", "The gap in r²SCAN is typically 20 to 30% too narrow, by our tests."], "caution": "Some of these results are doubtful; see the notes after them.", "structure": {"cell": {"a": 4.083, "c": 10.008}, "sites": [["Ca", "1a", 0, 0, 0], ["Ca", "2d", "1/3", "2/3", 0.3255], ["Se", "1b", 0, 0, 0.5], ["S", "2d", "1/3", "2/3", 0.8372]], "relaxed_in": "r²SCAN", "starting_structure": "a calculated one from the Open Quantum Materials Database"}, "values": {"host_band_gap_eV": 3.11, "stable_charges": [0], "transition_levels": []}, "ground_state": {"method": "r²SCAN", "program": "our DFT code", "energy_above_hull_meV_per_atom": 7, "magnetic_order": "none"}, "notes_on_the_results": {"notes": ["The defect is neutral at every Fermi level, with no level found in the gap. No positive state was found to be stable in the gap. No negative state was found to be stable in the gap.", "Counting from the valence-band top, the study from r²SCAN's energies, in the same gap, has no level in the gap.", "At a charge of 0, it has 6 Ca at 2.92 Å, where S had 6 Ca at 2.87 Å.", "HSE06 often makes so wide a gap too narrow, by a few tenths of an eV or, in the widest, by over 2 eV, so levels may lie further from one edge or both than is given, and one just inside the true gap may be missed."], "on_the_method": {"known_error": "This sort of defect wasn't checked systematically, but donors' levels deeper than 0.1 eV were 0.3 eV from measured ones on average, and anion vacancies' 0.5 eV."}}, "run_times": {"this_property": ["Our DFT code, r²SCAN single point (6 atoms, 72 k-points): 5 s on 4 vCPUs (Intel Xeon).", "Our DFT code, HSE06 single point (6 atoms, 72 k-points): 17 s on 16 vCPUs (AMD EPYC).", "Our DFT code, r²SCAN single point with band energies (6 atoms, 144 k-points, bands at 4 k-points): 5 s on 4 vCPUs (Intel Xeon).", "Our DFT code, r²SCAN DFPT Γ-point phonons, permittivity and Born charges with their ground state (6 atoms, 72 k-points, further k-points of its own for the field's response): 41 s on 4 vCPUs (Intel Xeon).", "pydefect, finite-size charge corrections, 20 runs: 2 to 4 s each on 4 vCPUs, summing to 43 s.", "Its runs, timed or not, include those on the perfect crystal, and the semilocal search for the defect's structures."]}}